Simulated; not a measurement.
{"formula": "Ba4CaZr5O15", "space_group": "I-42m", "property": "elastic stiffness", "method": {"name": "r²SCAN, from the stresses under small strains with the atoms relaxed, at 0 K", "program": "dft", "known_error": "In our tests of r²SCAN on semiconductors and insulators without moments, the bulk modulus was typically 6% from the measured one (167 crystals), and the shear modulus 4%, mostly too high (57)."}, "notes": ["The remaining notes are on the crystal's structure and ground state.", "The gap in r²SCAN is typically 20 to 30% too narrow, by our tests."], "caution": "Some of these results are doubtful; see the notes after them.", "values": {"bulk_modulus_GPa": null, "shear_modulus_GPa": null, "young_modulus_GPa": null, "poisson_ratio": null, "elastically_stable": null, "elastic_constants_GPa": null, "density_g_per_cm3": 5.88}, "structure": {"cell": {"a": 5.881, "c": 42.026}, "sites": [["Ba", "2a", 0, 0, 0], ["Ba", "2b", 0, 0, 0.5], ["Ba", "4e", 0, 0, 0.0999], ["Ba", "4e", 0, 0, 0.2011], ["Ba", "4e", 0, 0, 0.3988], ["Ca", "4e", 0, 0, 0.3002], ["Zr", "4d", 0, 0.5, 0.25], ["Zr", "8h", 0, 0.5, 0.0504], ["Zr", "8h", 0, 0.5, 0.1514], ["O", "4c", 0, 0.5, 0], ["O", "8h", 0, 0.5, 0.1009], ["O", "8h", 0, 0.5, 0.2007], ["O", "8i", 0.1954, 0.1954, 0.2541], ["O", "8i", 0.2051, 0.2051, 0.654], ["O", "8i", 0.2117, 0.2117, 0.85], ["O", "8i", 0.2298, 0.2298, 0.0504], ["O", "8i", 0.2299, 0.2299, 0.4497]], "relaxed_in": "r²SCAN", "starting_structure": "a calculated one from the Materials Project"}, "ground_state": {"method": "r²SCAN", "program": "dft", "energy_above_hull_meV_per_atom": 29, "magnetic_order": "none"}, "notes_on_the_results": {"notes": ["A strain of about 1% moves atoms by up to 0.39 Å, and that cell ends about 3 meV per atom below the relaxed crystal. So the crystal is unstable, or only a small barrier keeps it from a lower structure, and there are no reliable elastic constants. Atoms of the site O3, counting that element's sites in the structure's order, move furthest, one of them roughly along [120], under the strain ε₂ = +1%, ε₅ = −1.5% (x along a and y in the plane of a and b).", "A linear fit to the stresses all the same gives, in GPa, C₁₁ = 267, C₁₂ = 86.5, C₁₃ = 99.1, C₃₃ = 330, C₄₄ = 71.3, C₆₆ = 109 (atoms relaxed under strains of about 1%, x along a and y in the plane of a and b). Hill's mean of those gives a bulk modulus of 158 GPa and a shear modulus of 87.4 GPa. These numbers may be far off, and don't count as results.", "That fit includes the lower structure's stress, so its numbers aren't this crystal's.", "The remaining notes are on the crystal's structure and ground state.", "Learned potentials relaxed some other structures of this formula and put them higher, and DFT didn't calculate them, so one may still be lower."]}, "run_times": {"this_property": ["r²SCAN relaxation in a fixed cell for the elastic constants, 4 runs (50 atoms, 25 k-points): from 32 s (8 steps) to 2.6 min (10 steps) on 16 vCPUs, summing to 6.3 min."]}}